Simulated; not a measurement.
{"formula": "YZr2", "space_group": "Cmcm", "property": "Bader charges", "method": {"name": "r²SCAN, with Bader's analysis of the density", "program": "our DFT code", "known_error": "In our tests on over 100 crystals, our DFT code's and VASP's mean charges of an element differed by 0.01 e in the median, and by about 0.3 e at most, in perchlorates, where our DFT code's match a calculation with all the electrons."}, "notes": ["A Bader charge is not an oxidation state: in a salt it's usually smaller, and in an alloy it also counts how the atoms share the space.", "Our own script averages the atoms' charges, and gives any maximum of the density on a bond between two like atoms of a non-metal or metalloid to those atoms.", "Electrons between the atoms, as in an electride, count as an atom's unless the density has a maximum there."], "values": {"mean_charges_e": {"Y": 1.1, "Zr": -0.55}, "mean_basin_volumes_Å3": {"Y": 19.8, "Zr": 29.4}}, "structure": {"cell": {"a": 10.427, "b": 5.747, "c": 5.247}, "sites": [["Y", "4c", 0, 0.1897, 0.25], ["Zr", "8g", 0.1824, 0.6573, 0.25]], "relaxed_in": "r²SCAN", "starting_structure": "a calculated one from the Open Quantum Materials Database"}, "ground_state": {"method": "r²SCAN", "program": "our DFT code", "energy_above_hull_meV_per_atom": 72, "magnetic_order": "none"}, "run_times": {"this_property": ["Our DFT code, r²SCAN single point with Bader charges (6 atoms, 640 k-points): 29 s on 4 vCPUs (Intel Xeon)."]}}